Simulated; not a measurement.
{"formula": "La2Pt3AuZn4", "space_group": "P-4m2", "property": "Mössbauer parameters", "of": {"nucleus": "197Au"}, "method": {"name": "r²SCAN", "program": "dft", "known_error": "Those of linear gold(I) were 11 to 38% too small, and those of square-planar gold(III) up to 1.9 mm/s off, most of all where the measured one is near zero."}, "notes": ["Spin–orbit coupling is left out, which can move the gradients at and beside Pt and Au. In our tests it moved some heavy elements' by next to nothing, and Bi's in Bi₂Se₃ by over half.", "The line was fitted to shifts from −1.47 to +2.45 mm/s, so one outside that range may be further off."], "structure": {"cell": {"a": 4.29, "c": 10.639}, "sites": [["La", "2g", 0, 0.5, 0.2504], ["Pt", "1a", 0, 0, 0], ["Pt", "2g", 0, 0.5, 0.6337], ["Au", "1b", 0.5, 0.5, 0], ["Zn", "1c", 0.5, 0.5, 0.5], ["Zn", "1d", 0, 0, 0.5], ["Zn", "2g", 0, 0.5, 0.869]], "relaxed_in": "r²SCAN", "starting_structure": "a calculated one from the Alexandria database"}, "values": {"sites": {"Au": {"isomer_shift_mm_per_s": null, "quadrupole_splitting_mm_per_s": 1.3, "Vzz_1e21_V_per_m2": 12.2, "asymmetry": 0, "Vzz_axis": "along c"}}}, "ground_state": {"method": "r²SCAN", "program": "dft", "energy_above_hull_meV_per_atom": 38, "magnetic_order": "none"}, "notes_on_the_results": {"notes": ["The parameters are for atoms at rest. Velocities are for the γ ray of 77.3 keV. The splitting has the sign of eQVzz, for the ground level's tabulated quadrupole moment Q of +547 mb (Stone, IAEA, INDC(NDS)-0833, 2021).", "At Au the isomer shift comes out as +3.57 mm/s.", "By Löwdin's projections in the DFT code, Au's d orbitals hold 9.71 electrons, and dxy + dx²−y² − (dxz + dyz)/2 − dz² is +0.02, with z along the axis of Vzz. These counts move charge from anions to cations, so they compare only between sites with like neighbours, and to about 0.03 electron. A positive imbalance makes Vzz more positive, but uneven p orbitals, which aren't counted, often outweigh it.", "The isomer shift is against a source in Pt, from the density at the nucleus by a straight line that is fitted to the measured shifts of 12 sites. It misses those by nearly a fifth of their range, so the shift isn't given as a value."]}, "run_times": {"this_property": ["r²SCAN single point with electric field gradients (10 atoms, 1,960 k-points): 2.0 min on 4 vCPUs (Intel Xeon).", "r²SCAN single point with electric field gradients on a coarser k-mesh as a check (10 atoms, 968 k-points): 2.0 min on 4 vCPUs (Intel Xeon).", "r²SCAN single point (10 atoms, 432 k-points): 48 s on 4 vCPUs (AMD EPYC).", "Together these used 19 vCPU-minutes."]}}